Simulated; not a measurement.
{"series": "Core levels after adsorption of the carboxylic acids, RCOOH, on amorphous SiO₂ with 4.1 OH per nm²", "what_changes": "the group R", "about": "These values are gathered from the members' own records, and the series may have further members that aren't given here. A pair of members is compared in the methods that have both. The methods disagree on it if two put it in opposite orders, each by more than any stated margin, and it's otherwise too close to tell if one is within that margin. Signs are counted likewise. A percentage is null where the mean size is within the margin. Agreement between methods doesn't show that they're right.", "quantities": [{"quantity": "O 1s binding energy from the clean face's vacuum level, in eV", "methods_and_checks": ["Plane-wave PAW DFT in VASP 6.6.1, as the difference of total energies with and without a core hole, corrected on a surface for the hole's periodic images. Each functional takes the same structure, which r²SCAN+rVV10 in our DFT code relaxed, mostly from a learned potential's proposal. Each element's binding energies are tied to one measured line, so the functionals' agreement on their size shows little, and it's their changes between members that test them. The runs have a frozen core, and on our test molecules r²SCAN's 2p shifts of Al, Si, P and S were on average 6 to 7% larger than all-electron PySCF's, by up to 0.6 eV, and some metals' were off by as large a share or more. A small shift whose initial- and final-state parts nearly cancel can be off by a larger one. A member with unlike atoms of an element gives the sort that its note names. Unless the quantity names an element, that atom can be of another element from one member to the next, as the one that binds comes first. Outside metals each face has its own zero, its vacuum level, so a change of binding energy between faces includes that of their potentials, and spectra wouldn't show it as it stands. Members can differ in their site and coverage, and their own records have the known errors."], "members": [{"member": "HCOOH", "note": "1s of O in HCOOH (which has no bond to the surface), bonded to H and C; its sort is unchecked against measurements", "r²SCAN": 540.07, "HSE06": 540.07, "PBEsol": 540.01}, {"member": "AcOH", "note": "1s of O in AcOH (which has no bond to the surface), bonded to H and C; its sort is unchecked against measurements", "r²SCAN": 539.69, "HSE06": 539.7, "PBEsol": 539.62}, {"member": "EtCOOH", "note": "1s of O in EtCOOH (which has no bond to the surface), bonded to H and C; its sort is unchecked against measurements", "r²SCAN": 539.2, "HSE06": 539.2, "PBEsol": 539.13}, {"member": "tBuCOOH", "note": "1s of O in tBuCOOH (which has no bond to the surface), bonded to H and C; its sort is unchecked against measurements", "r²SCAN": 539.46, "HSE06": 539.48, "PBEsol": 539.4}, {"member": "CF3COOH", "note": "1s of O in CF3COOH (which has no bond to the surface), bonded to H and C; its sort is unchecked against measurements", "r²SCAN": 540.12, "HSE06": 540.13, "PBEsol": 540.0}], "agreement": {"margin": 0.1, "all methods": {"on_each_member's_sign": {"agree": 5, "disagree": 0}, "on_each_pair's_order": {"agree": 9, "disagree": 0, "too_close_to_tell": 1}}, "HSE06 against r²SCAN": {"on_each_member's_sign": {"agree": 5, "disagree": 0}, "on_each_pair's_order": {"agree": 9, "disagree": 0, "too_close_to_tell": 1}, "mean_difference": 0.008, "mean_absolute_difference_as_percent_of_the_mean_size": 0.0, "mean_absolute_difference_in_changes_between_members_as_percent_of_their_mean_size": 2.0}, "PBEsol against r²SCAN": {"on_each_member's_sign": {"agree": 5, "disagree": 0}, "on_each_pair's_order": {"agree": 9, "disagree": 0, "too_close_to_tell": 1}, "mean_difference": -0.076, "mean_absolute_difference_as_percent_of_the_mean_size": 0.0, "mean_absolute_difference_in_changes_between_members_as_percent_of_their_mean_size": 5.3}}}, {"quantity": "shift of the named atom's line from the free molecule's, in eV", "methods_and_checks": ["Plane-wave PAW DFT in VASP 6.6.1, as the difference of total energies with and without a core hole, corrected on a surface for the hole's periodic images. Each functional takes the same structure, which r²SCAN+rVV10 in our DFT code relaxed, mostly from a learned potential's proposal. Each element's binding energies are tied to one measured line, so the functionals' agreement on their size shows little, and it's their changes between members that test them. The runs have a frozen core, and on our test molecules r²SCAN's 2p shifts of Al, Si, P and S were on average 6 to 7% larger than all-electron PySCF's, by up to 0.6 eV, and some metals' were off by as large a share or more. A small shift whose initial- and final-state parts nearly cancel can be off by a larger one. A member with unlike atoms of an element gives the sort that its note names. Unless the quantity names an element, that atom can be of another element from one member to the next, as the one that binds comes first. Outside metals each face has its own zero, its vacuum level, so a change of binding energy between faces includes that of their potentials, and spectra wouldn't show it as it stands. Members can differ in their site and coverage, and their own records have the known errors."], "members": [{"member": "HCOOH", "note": "1s of O in HCOOH (which has no bond to the surface), bonded to H and C; counted from free HCOOH's O bonded to H and C; its sort is unchecked against measurements", "r²SCAN": -0.69, "HSE06": -0.68, "PBEsol": -0.76}, {"member": "AcOH", "note": "1s of O in AcOH (which has no bond to the surface), bonded to H and C; counted from free AcOH's O bonded to H and C; its sort is unchecked against measurements", "r²SCAN": -0.45, "HSE06": -0.44, "PBEsol": -0.52}, {"member": "EtCOOH", "note": "1s of O in EtCOOH (which has no bond to the surface), bonded to H and C; counted from free EtCOOH's O bonded to H and C; its sort is unchecked against measurements", "r²SCAN": -0.81, "HSE06": -0.82, "PBEsol": -0.88}, {"member": "tBuCOOH", "note": "1s of O in tBuCOOH (which has no bond to the surface), bonded to H and C; counted from free tBuCOOH's O bonded to H and C; its sort is unchecked against measurements", "r²SCAN": -0.36, "HSE06": -0.36, "PBEsol": -0.43}, {"member": "CF3COOH", "note": "1s of F in CF3COOH (which has no bond to the surface), bonded to C; counted from free CF3COOH's F bonded to C; its sort is unchecked against measurements", "r²SCAN": -0.78, "HSE06": -0.79, "PBEsol": -0.84}], "agreement": {"margin": 0.1, "all methods": {"on_each_member's_sign": {"agree": 5, "disagree": 0}, "on_each_pair's_order": {"agree": 7, "disagree": 0, "too_close_to_tell": 3}}, "HSE06 against r²SCAN": {"on_each_member's_sign": {"agree": 5, "disagree": 0}, "on_each_pair's_order": {"agree": 7, "disagree": 0, "too_close_to_tell": 3}, "mean_difference": 0.0, "mean_absolute_difference_as_percent_of_the_mean_size": 1.3, "mean_absolute_difference_in_changes_between_members_as_percent_of_their_mean_size": 4.9}, "PBEsol against r²SCAN": {"on_each_member's_sign": {"agree": 5, "disagree": 0}, "on_each_pair's_order": {"agree": 7, "disagree": 0, "too_close_to_tell": 3}, "mean_difference": -0.068, "mean_absolute_difference_as_percent_of_the_mean_size": 11.0, "mean_absolute_difference_in_changes_between_members_as_percent_of_their_mean_size": 1.6}}}, {"quantity": "C 1s binding energy from the clean face's vacuum level, in eV", "methods_and_checks": ["Plane-wave PAW DFT in VASP 6.6.1, as the difference of total energies with and without a core hole, corrected on a surface for the hole's periodic images. Each functional takes the same structure, which r²SCAN+rVV10 in our DFT code relaxed, mostly from a learned potential's proposal. Each element's binding energies are tied to one measured line, so the functionals' agreement on their size shows little, and it's their changes between members that test them. The runs have a frozen core, and on our test molecules r²SCAN's 2p shifts of Al, Si, P and S were on average 6 to 7% larger than all-electron PySCF's, by up to 0.6 eV, and some metals' were off by as large a share or more. A small shift whose initial- and final-state parts nearly cancel can be off by a larger one. A member with unlike atoms of an element gives the sort that its note names. Unless the quantity names an element, that atom can be of another element from one member to the next, as the one that binds comes first. Outside metals each face has its own zero, its vacuum level, so a change of binding energy between faces includes that of their potentials, and spectra wouldn't show it as it stands. Members can differ in their site and coverage, and their own records have the known errors."], "members": [{"member": "HCOOH", "note": "1s of C in HCOOH (which has no bond to the surface), bonded to H and 2 O; its own record has a doubt; its sort is unchecked against measurements. Its energy was slow to settle, probably as electrons drifted into a level that the hole pulls down, so every functional's value may include some or all of that transfer.", "r²SCAN": 295.55, "HSE06": 295.8, "PBEsol": 295.33}, {"member": "AcOH", "note": "1s of C in AcOH (which has no bond to the surface), bonded to 2 O and C; its sort is unchecked against measurements", "r²SCAN": 295.32, "HSE06": 295.57, "PBEsol": 295.16}, {"member": "EtCOOH", "note": "1s of C in EtCOOH (which has no bond to the surface), bonded to 2 O and C; its sort is unchecked against measurements", "r²SCAN": 294.57, "HSE06": 294.81, "PBEsol": 294.39}, {"member": "tBuCOOH", "note": "1s of C in tBuCOOH (which has no bond to the surface), bonded to 2 O and C; its own record has a doubt; its sort is unchecked against measurements. Its energy was slow to settle, probably as electrons drifted into a level that the hole pulls down, so every functional's value may include some or all of that transfer.", "HSE06": 294.99, "PBEsol": 294.56}, {"member": "CF3COOH", "note": "1s of C in CF3COOH (which has no bond to the surface), bonded to 3 F and C; its sort is unchecked against measurements", "r²SCAN": 298.27, "HSE06": 298.52, "PBEsol": 297.99}]}]}